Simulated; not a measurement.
{"series": "Reduction of M(V) with only water's ligands, at a net charge of +1, to M(IV), with a proton for each electron", "what_changes": "the element M", "about": "These values are gathered from the members' own records, and the series may have further members that aren't given here. A pair of members is compared in the methods that have both. The methods disagree on it if two put it in opposite orders, each by more than any stated margin, and it's otherwise too close to tell if one is within that margin. Signs are counted likewise. A percentage is null where the mean size is within the margin. Agreement between methods doesn't show that they're right.", "quantities": [{"quantity": "standard potential against the hydrogen electrode, in V, with 12 outer waters", "methods_and_checks": ["Single points in def2-TZVPD and SMD water, with any CCSD(T) in a local approximation (DLPNO) and near its basis limit, on B3LYP-D4's structures and vibrations of the lowest forms that a learned potential proposed, at 25 °C. Any CCSD(T) has ωB97M-V's outer waters. All methods share their arrangements, which scatter by about 6 kJ/mol a solute, so small differences between members may be chance. Against 76 potentials that were measured, or follow from measured constants, ωB97M-V's values with 12 outer waters were 0.20 V off on average (34% of their mean size), with a mean error of +0.12. The other methods' average misses were: PBE0-D3(BJ) 0.19, r²SCAN-D4 0.31, CCSD(T) 0.08 (on 12). Between like-charged cases that differ only in the ion or the ligand, the 104 changes were off by 35% of their measured mean size, and 96% of the 83 of 0.2 V or more had the right sign. Within one oxidation state, the 46 changes were off by 14% of their measured mean size, and 100% of the 35 of 0.2 V or more had the right sign. The check of ωB97M-V, whose marks were 0.3 V, 50% and 85%, was passed."], "members": [{"member": "V", "note": "[VO₂(H₂O)₄]⁺ + H⁺ + e⁻ ⇌ [VO(OH)(H₂O)₄]⁺.", "ωB97M-V": 1.14, "PBE0-D3(BJ)": 0.99, "r²SCAN-D4": 0.42}, {"member": "Mo", "note": "[MoO(OH)₂(H₂O)₃]⁺ + H⁺ + e⁻ ⇌ [Mo(OH)₃(H₂O)₃]⁺.", "ωB97M-V": 0.0, "PBE0-D3(BJ)": -0.07, "r²SCAN-D4": -0.36}, {"member": "W", "note": "[WO(OH)₂(H₂O)₃]⁺ + H⁺ + e⁻ ⇌ [W(OH)₃(H₂O)₃]⁺.", "ωB97M-V": -0.72, "PBE0-D3(BJ)": -0.77, "r²SCAN-D4": -0.99}], "agreement": {"margin": 0.05, "all methods": {"on_each_member's_sign": {"agree": 2, "disagree": 0, "too_close_to_tell": 1}, "on_each_pair's_order": {"agree": 3, "disagree": 0}}, "PBE0-D3(BJ) against ωB97M-V": {"on_each_member's_sign": {"agree": 2, "disagree": 0, "too_close_to_tell": 1}, "on_each_pair's_order": {"agree": 3, "disagree": 0}, "mean_difference": -0.09, "mean_absolute_difference_as_percent_of_the_mean_size": 14.5, "mean_absolute_difference_in_changes_between_members_as_percent_of_their_mean_size": 5.4}, "r²SCAN-D4 against ωB97M-V": {"on_each_member's_sign": {"agree": 2, "disagree": 0, "too_close_to_tell": 1}, "on_each_pair's_order": {"agree": 3, "disagree": 0}, "mean_difference": -0.45, "mean_absolute_difference_as_percent_of_the_mean_size": 72.6, "mean_absolute_difference_in_changes_between_members_as_percent_of_their_mean_size": 24.2}}}, {"quantity": "standard potential against the hydrogen electrode, in V, with no outer waters", "methods_and_checks": ["Single points in def2-TZVPD and SMD water, with any CCSD(T) in a local approximation (DLPNO) and near its basis limit, on B3LYP-D4's structures and vibrations of the lowest forms that a learned potential proposed, at 25 °C. Each species' form was chosen by ωB97M-V, allowing for outer waters, and so needn't be its lowest without them, or in another method. Against 76 potentials that were measured, or follow from measured constants, ωB97M-V's values with no outer waters were 0.47 V off on average (83% of their mean size), with a mean error of +0.43. The other methods' average misses were: PBE0-D3(BJ) 0.36, r²SCAN-D4 0.27, LC-ωPBE-D3(BJ) 0.44, CCSD(T) 0.29 (on 12). Between like-charged cases that differ only in the ion or the ligand, the 104 changes were off by 29% of their measured mean size, and 99% of the 83 of 0.2 V or more had the right sign. Within one oxidation state, the 46 changes were off by 18% of their measured mean size, and 100% of the 35 of 0.2 V or more had the right sign. The check of ωB97M-V, whose marks were 0.3 V, 50% and 85%, was missed."], "members": [{"member": "V", "note": "[VO₂(H₂O)₄]⁺ + H⁺ + e⁻ ⇌ [VO(OH)(H₂O)₄]⁺.", "ωB97M-V": 1.19, "PBE0-D3(BJ)": 1.06, "r²SCAN-D4": 0.52, "LC-ωPBE-D3(BJ)": 1.17}, {"member": "Mo", "note": "[MoO(OH)₂(H₂O)₃]⁺ + H⁺ + e⁻ ⇌ [Mo(OH)₃(H₂O)₃]⁺.", "ωB97M-V": -0.08, "PBE0-D3(BJ)": -0.17, "r²SCAN-D4": -0.44, "LC-ωPBE-D3(BJ)": -0.02}, {"member": "W", "note": "[WO(OH)₂(H₂O)₃]⁺ + H⁺ + e⁻ ⇌ [W(OH)₃(H₂O)₃]⁺.", "ωB97M-V": -0.61, "PBE0-D3(BJ)": -0.67, "r²SCAN-D4": -0.9, "LC-ωPBE-D3(BJ)": -0.54}], "agreement": {"margin": 0.05, "all methods": {"on_each_member's_sign": {"agree": 2, "disagree": 0, "too_close_to_tell": 1}, "on_each_pair's_order": {"agree": 3, "disagree": 0}}, "PBE0-D3(BJ) against ωB97M-V": {"on_each_member's_sign": {"agree": 3, "disagree": 0}, "on_each_pair's_order": {"agree": 3, "disagree": 0}, "mean_difference": -0.0933, "mean_absolute_difference_as_percent_of_the_mean_size": 14.9, "mean_absolute_difference_in_changes_between_members_as_percent_of_their_mean_size": 3.9}, "r²SCAN-D4 against ωB97M-V": {"on_each_member's_sign": {"agree": 3, "disagree": 0}, "on_each_pair's_order": {"agree": 3, "disagree": 0}, "mean_difference": -0.44, "mean_absolute_difference_as_percent_of_the_mean_size": 70.2, "mean_absolute_difference_in_changes_between_members_as_percent_of_their_mean_size": 21.1}, "LC-ωPBE-D3(BJ) against ωB97M-V": {"on_each_member's_sign": {"agree": 2, "disagree": 0, "too_close_to_tell": 1}, "on_each_pair's_order": {"agree": 3, "disagree": 0}, "mean_difference": 0.0367, "mean_absolute_difference_as_percent_of_the_mean_size": 8.0, "mean_absolute_difference_in_changes_between_members_as_percent_of_their_mean_size": 5.0}}}]}